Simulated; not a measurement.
{"formula": "HfTiSi2O8", "space_group": "I-4m2", "property": "elastic stiffness", "method": {"name": "r²SCAN, from the stresses under strains of about 1% with the atoms relaxed, at 0 K", "program": "dft", "known_error": "In our tests of r²SCAN on semiconductors and insulators without moments, the bulk modulus was typically 6% from the measured one (167 crystals), and the shear modulus 4%, mostly too high (57)."}, "notes": ["The constants are the independent ones, in Voigt's notation, with x along a and y in the plane of a and b.", "The first three moduli are a polycrystal's, as Hill's means of Reuss's and Voigt's bounds, and they give the sound speeds and the Debye temperature. The hydrostatic bulk modulus is a single crystal's, in the limit of zero pressure. The minimum conductivity is Cahill's estimate of what vibrations alone would carry in the same solid fully disordered, at high temperature, and isn't the crystal's.", "An elastically stable crystal can still have unstable vibrations.", "The values leave out spin–orbit coupling.", "The remaining notes are on the crystal's structure and ground state.", "The gap in r²SCAN is typically 20 to 30% too narrow, by our tests."], "values": {"bulk_modulus_GPa": 237, "shear_modulus_GPa": 114, "young_modulus_GPa": 294, "poisson_ratio": 0.29, "elastically_stable": true, "elastic_constants_GPa": {"C11": 428, "C12": 80.0, "C13": 164, "C33": 476, "C44": 115, "C66": 62.6}, "density_g_per_cm3": 5.54, "hydrostatic_bulk_modulus_GPa": 234, "bulk_modulus_bounds_GPa": [234, 239], "shear_modulus_bounds_GPa": [107, 120], "universal_anisotropy_index": 0.63, "bulk_over_shear_modulus": 2.08, "young_moduli_along_x_y_z_GPa": [370, 370, 370], "linear_compressibilities_along_x_y_z_per_TPa": [1.66, 1.66, 0.95], "longitudinal_sound_speed_km_per_s": 8.37, "transverse_sound_speed_km_per_s": 4.53, "mean_sound_speed_km_per_s": 5.05, "debye_temperature_K": 692, "minimum_lattice_thermal_conductivity_W_per_m_K": 2.1}, "structure": {"cell": {"a": 6.449, "c": 5.921}, "sites": [["Hf", "2a", 0, 0, 0], ["Ti", "2c", 0, 0.5, 0.25], ["Si", "2b", 0, 0, 0.5], ["Si", "2d", 0, 0.5, 0.75], ["O", "8i", 0.1911, 0, 0.6799], ["O", "8i", 0.3166, 0, 0.0649]], "relaxed_in": "r²SCAN", "starting_structure": "a calculated one from the Alexandria database"}, "ground_state": {"method": "r²SCAN", "program": "dft", "energy_above_hull_meV_per_atom": 79, "magnetic_order": "none"}, "run_times": {"this_property": ["r²SCAN relaxation in a fixed cell for the elastic constants, 4 runs (12 atoms, 192 k-points): from 13 s (4 steps) to 20 s (6 steps) on 16 vCPUs (AMD EPYC), summing to 62 s."]}}